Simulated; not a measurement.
{"formula": "Pd14AgSb", "space_group": "P4/mmm", "property": "electric field gradients and quadrupole couplings", "method": {"name": "r²SCAN", "program": "our DFT code", "known_error": "In our tests on 74 crystals, 83 quadrupole couplings of various elements lay typically 10% from the measured ones, and within 25% four times in five, though small ones can be far off."}, "notes": ["The gradients are for atoms at rest. Vzz is the tensor's principal value of largest size. A coupling is the size of eQVzz/h, for the isotope's tabulated quadrupole moment Q (Stone, IAEA, INDC(NDS)-0833, 2021). A site's number counts its element's sites in the structure's order.", "Spin–orbit coupling is left out, which can move the gradients at and beside Sb. In our tests it moved some heavy elements' by next to nothing, and Bi's in Bi₂Se₃ by over half."], "caution": "Some of these results are doubtful; see the notes after them.", "structure": {"cell": {"a": 5.595, "c": 7.831}, "sites": [["Pd", "1a", 0, 0, 0], ["Pd", "1c", 0.5, 0.5, 0], ["Pd", "2e", 0, 0.5, 0.5], ["Pd", "2f", 0, 0.5, 0], ["Pd", "8r", 0.251, 0.251, 0.2486], ["Ag", "1b", 0, 0, 0.5], ["Sb", "1d", 0.5, 0.5, 0.5]], "relaxed_in": "r²SCAN", "starting_structure": "a calculated one from the Alexandria database"}, "values": {"sites": {"Pd1": {"Vzz_1e21_V_per_m2": -3.34, "asymmetry": 0.0, "isotope": "105Pd", "quadrupole_coupling_size_MHz": 53.3, "highest_NQR_line_MHz": 16.0}, "Pd2": {"Vzz_1e21_V_per_m2": -3.69, "asymmetry": 0.0, "isotope": "105Pd", "quadrupole_coupling_size_MHz": 58.8, "highest_NQR_line_MHz": 17.6}, "Pd3": {"Vzz_1e21_V_per_m2": 5.12, "asymmetry": 0.03, "isotope": "105Pd", "quadrupole_coupling_size_MHz": 81.7, "highest_NQR_line_MHz": 24.5}, "Pd4": {"Vzz_1e21_V_per_m2": 0.46, "asymmetry": 0.51, "isotope": "105Pd", "quadrupole_coupling_size_MHz": 7.33, "highest_NQR_line_MHz": 2.1}, "Pd5": {"Vzz_1e21_V_per_m2": 2.53, "asymmetry": 0.46, "isotope": "105Pd", "quadrupole_coupling_size_MHz": 40.3, "highest_NQR_line_MHz": 11.6}, "Ag": {"Vzz_1e21_V_per_m2": -0.14, "asymmetry": 0.0}, "Sb": {"Vzz_1e21_V_per_m2": -2.33, "asymmetry": 0.0, "Vzz_axis": "along c", "isotope": "121Sb", "quadrupole_coupling_size_MHz": 30.6, "highest_NQR_line_MHz": 9.19}}}, "ground_state": {"method": "r²SCAN", "program": "our DFT code", "energy_above_hull_meV_per_atom": 4, "magnetic_order": "none"}, "notes_on_the_results": {"notes": ["By Löwdin's projections, Sb's p orbital along the axis of Vzz holds 1.05 electrons, and the two across it 1.03 each on average. These counts move charge from anions to cations, so they compare only between sites with like neighbours, and to about 0.03 electron. In our tests an imbalance of under 0.2 electron followed the gradient poorly.", "The gradient at Pd1, Pd2, Pd3, Pd4 and Pd5 is what is left of large parts that cancel. In our repeats of gradients over 0.3 × 10²¹ V/m² that passed our other checks, our DFT code's and VASP's sizes differed by over a quarter at 3 of 36 sites of Pd and 12 of 55 of Pt.", "At Pd1, Pd2, Pd3, Pd4, Pd5 and Ag, a coarser mesh of k-points may change the gradient by up to a quarter, or by 0.04 × 10²¹ V/m² where it is small."]}, "run_times": {"this_property": ["Our DFT code, r²SCAN single point with electric field gradients (16 atoms, 768 k-points): 36 s on 16 vCPUs (Intel Xeon).", "Our DFT code, r²SCAN single point with electric field gradients (16 atoms, 392 k-points): 38 s on 4 vCPUs (AMD EPYC).", "Our DFT code, r²SCAN single point (16 atoms, 864 k-points): 64 s on 16 vCPUs (Intel Xeon).", "Together these used 29 vCPU-minutes."]}}